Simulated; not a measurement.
{"formula": "Tl2ZnSnF6", "space_group": "R-3", "property": "band gap", "method": {"name": "HSE06, without phonons or spin–orbit coupling, but for the values that name the coupling", "program": "dft", "known_error": "In our tests on ten halides of Tl or Pb, HSE06 without spin–orbit coupling missed the measured gap by 0.3 eV on average, either way."}, "notes": ["HSE06's band edges were sought on its k-mesh, at points where the ground state's bands lie at or near their edges, and where its own levels pointed to a narrower gap. So a place that symmetry doesn't fix is usually taken from those bands, and is only rough.", "The change that spin–orbit coupling makes to the gap is from HSE06 made self-consistent with it.", "In our tests on five halides of Tl or Pb, HSE06's gap with the coupling was 0.4 to 1.0 eV narrower than the measured one.", "Coordinates of k are in the reciprocal axes of the conventional cell."], "values": {"band_gap_eV": 3.7, "gap_type": "indirect", "valence_top_at": "zone-boundary point k = (0, 0.5, 1)", "conduction_bottom_at": "near k = (0.25, 0.2, 1.49)", "least_direct_gap_eV": 3.74, "least_direct_gap_at": "near k = (0.25, 0.5, 0.5)", "band_gap_with_spin_orbit_eV": 3.53, "least_direct_gap_with_spin_orbit_eV": 3.57}, "structure": {"cell": {"a": 6.273, "c": 14.71}, "sites": [["Tl", "6c", 0, 0, 0.2444], ["Zn", "3a", 0, 0, 0], ["Sn", "3b", 0, 0, 0.5], ["F", "18f", 0.0336, 0.4766, 0.7481]], "relaxed_in": "r²SCAN", "starting_structure": "a calculated one from the Alexandria database"}, "ground_state": {"method": "r²SCAN", "program": "dft", "energy_above_hull_meV_per_atom": 71, "band_gap_eV": 2.87, "band_gap_with_spin_orbit_eV": 2.69, "magnetic_order": "none"}, "run_times": {"this_property": ["HSE06 single point with band energies, 2 runs (10 atoms): 14 s (3×3×3 k-mesh, bands at 5 k-points) and 28 s (4×4×4 k-mesh, bands at 2 k-points) on 16 vCPUs (Intel Xeon).", "HSE06+SOC single point with band energies (10 atoms, 3×3×3 k-mesh, bands at 5 k-points): 1.7 min on 16 vCPUs (Intel Xeon).", "Together these used 39 vCPU-minutes."]}}